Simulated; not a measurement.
{"formula": "La5Ti4O15", "space_group": "P2_1/c", "property": "vacancy", "of": {"defect": "Ti vacancy", "charge": 0}, "method": {"name": "r²SCAN+U (U = 1.4 eV on Ti) supercell, relaxed in a fixed cell", "program": "dft", "known_error": ""}, "notes": ["Only the neutral defect was calculated, though in a crystal with a gap a charged one may cost less.", "An element's sites are numbered in the order in which the structure lists them.", "The remaining notes are on the crystal's structure and ground state.", "A real form can lie above another if it is made at high pressure or temperature. DFT can also misrank two forms, as r²SCAN puts rutile above anatase, and hcp Co above bcc.", "r²SCAN+U can choose the wrong magnetic order, or give one to a crystal that really has none.", "A U can give moments to a compound with one d electron that really has none, as it does the metal SrVO₃, and VO₂, whose ions really pair."], "caution": "Some of these results are doubtful; see the notes after them.", "values": {"formation_energy_with_its_atom_put_in_its_element_eV": null, "element_as": null, "change_of_net_moment_muB": null}, "structure": {"cell": {"a": 9.61, "b": 5.522, "c": 22.304, "beta": 90.04}, "sites": [["La", "4e", 0.071, 0.2466, 0.2897], ["La", "4e", 0.0865, 0.2469, 0.6089], ["La", "4e", 0.2501, 0.7402, 0.4975], ["La", "4e", 0.4045, 0.2453, 0.7172], ["La", "4e", 0.4182, 0.2458, 0.3918], ["Ti", "4e", 0.0825, 0.249, 0.4485], ["Ti", "4e", 0.2504, 0.7457, 0.342], ["Ti", "4e", 0.2532, 0.7461, 0.6581], ["Ti", "4e", 0.4177, 0.2484, 0.051], ["O", "2a", 0, 0, 0], ["O", "2b", 0.5, 0, 0], ["O", "2c", 0, 0, 0.5], ["O", "2d", 0.5, 0, 0.5], ["O", "4e", 0.0774, 0.7073, 0.8025], ["O", "4e", 0.0855, 0.7188, 0.1024], ["O", "4e", 0.1429, 0.5432, 0.4032], ["O", "4e", 0.1571, 0.0066, 0.197], ["O", "4e", 0.1785, 0.0094, 0.6994], ["O", "4e", 0.1828, 0.032, 0.3958], ["O", "4e", 0.2508, 0.2492, 0.4994], ["O", "4e", 0.3005, 0.0503, 0.8063], ["O", "4e", 0.3171, 0.5173, 0.5933], ["O", "4e", 0.3522, 0.0102, 0.6069], ["O", "4e", 0.369, 0.5329, 0.805], ["O", "4e", 0.4036, 0.7052, 0.4035], ["O", "4e", 0.4259, 0.6922, 0.696]], "relaxed_in": "r²SCAN+U (U = 1.4 eV on Ti)", "starting_structure": "a measured one from the Crystallography Open Database"}, "ground_state": {"method": "r²SCAN+U", "program": "dft", "energy_above_hull_meV_per_atom": 43, "magnetic_order": "ferromagnetic", "kind_of_order_is_decided_in_this_method": false}, "notes_on_the_results": {"notes": ["Those differ slightly, which adds to the error of any difference between the runs, and can by itself fail a check.", "Its energy isn't settled. Of the 147 atoms over 5.5 Å away, it moves 36 by more than the 0.5 Å that is allowed. The largest such move is O's 0.70 Å, so the supercell may be too small for it, or the crystal unstable. The crystal itself has a lower form, into which the defect lets it relax. With the atom put back, the supercell of 192 atoms relaxes to 35 meV per atom under the crystal, or 6.69 eV in all. There O has moved furthest, by 0.71 Å, and to within 0.1 Å the space group is P1. It changes the moments of atoms over 5.5 Å away by up to 0.3 μB, so the supercell has left the crystal's magnetic state. In a supercell of 192 atoms that repeats every 11.0 Å, the calculation gave 2.99 eV for the vacancy on Ti1, against Ti's fitted energy. The vacancy is set against the supercell relaxed without it, which lies 6.69 eV under the undistorted crystal. The cell's net moment changed by −4.00 μB. A lone vacancy's energy in this crystal may be very different, so nothing here counts as a value. A learned potential (PET-OMat) finds the crystal itself ready to distort, as DFT does, so DFT started from the undistorted crystal. There was no general search for other minima, and one may be lower. 30 further starting structures for DFT, on three of the sites, had a new bond or two between the vacancy's anions, or one anion moved into the empty site. One of the first kind gave the lowest form, though those anions moved apart again. Its lead over the other forms may include the crystal's own gain. Such a starting structure might lower another site too.", "The remaining notes are on the crystal's structure and ground state.", "The crystal's relaxation began in space group P-3c1 with 48 atoms in the primitive cell, and didn't keep that symmetry.", "Another structure of this formula, one built by analogy with a form of BaLa₄Ti₄O₁₅, in space group P2_1/c too but with its atoms arranged differently, lies 37 meV per atom below the crystal."]}, "run_times": {"this_property": ["Choice of a supercell: 1 s on 16 vCPUs (AMD EPYC).", "The learned potential PET-OMat, relaxations of a supercell with a vacancy (191 atoms, 4 defect positions): 7.7 min on 16 vCPUs (AMD EPYC).", "r²SCAN+U relaxation in a fixed cell (191 atoms, 4 k-points, spin-polarised, 32 steps): 4.9 h on 32 vCPUs (Intel Xeon).", "r²SCAN+U relaxation in a fixed cell, 32 runs (4 k-points, spin-polarised): from 20 min (191 atoms, 20 steps) to 2.3 h (191 atoms, 63 steps) on 16 vCPUs, summing to 29 h.", "r²SCAN+U relaxation in a fixed cell, 2 runs (191 atoms, 4 k-points, spin-polarised): 39 min (25 steps) and 45 min (42 steps) on 32 vCPUs (Intel Xeon).", "r²SCAN+U single point, 15 runs (spin-polarised): from 64 s (96 atoms, 8 k-points) to 30 min (192 atoms, 16 k-points) on 16 vCPUs, summing to 3.7 h.", "Together these used 726 vCPU-hours.", "Its runs, timed or not, include those on the perfect crystal, but not any shared ones behind its element's energy."]}}